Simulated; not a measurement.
{"formula": "Ba4Cu2Sc2O9", "space_group": "Fmmm", "property": "magnetic ground state among collinear orders", "method": {"name": "r²SCAN+U (U = 3 eV on Cu)", "program": "dft", "known_error": "It can choose the wrong order, or give one to a crystal that really has none, and on three antiferromagnets of divalent Cu in our tests, r²SCAN with a U made the strongest coupling 1.3 to 1.9 times the measured one. Its competing phases and elements may have used any of our builds. Put on one zero, their energies agreed within 0.13 meV per atom in nine of ten, but about one magnetic run in fifty ended in another state."}, "notes": ["The moments are spins alone, and a site's is that within a sphere whose radius is about 0.4 of its atom's shortest bond.", "A label such as O4 counts that element's sites, in the structure's order.", "In our tests on ten oxides and oxychlorides of divalent Cu, the gap in r²SCAN with a U missed measured ones by 0.4 eV on average, and was from 1.0 too narrow to 0.4 too wide."], "caution": "Some of these results are doubtful; see the notes after them.", "values": {"magnetic_order": "antiferromagnetic", "kind_of_order_is_decided_in_this_method": true, "net_moment_μB_per_formula_unit": 0.0, "site_moments_μB": {"Cu": [0.44, -0.44], "O4": [0.07, -0.07]}, "list_of_orders": [{"order": "the ground state's order (spins opposed in all of the Cu–Cu pairs at 3.77 Å, half at 4.14 Å and half at 7.93 Å)", "energy_meV_per_magnetic_atom": -184}, {"order": "spins opposed in all of the Cu–Cu pairs at 3.77 Å, none at 4.14 Å and none at 7.93 Å", "energy_meV_per_magnetic_atom": -183}, {"order": "spins opposed in all of the Cu–Cu pairs at 3.77 Å, all at 4.14 Å and none at 7.93 Å", "energy_meV_per_magnetic_atom": -183}, {"order": "spins opposed in all of the Cu–Cu pairs at 3.77 Å, all at 4.14 Å and all at 7.93 Å", "energy_meV_per_magnetic_atom": -183}, {"order": "parallel spins (0.6 μB on Cu)", "energy_meV_per_magnetic_atom": 0}]}, "structure": {"cell": {"a": 8.241, "b": 8.356, "c": 15.863}, "sites": [["Ba", "16n", 0.2465, 0, 0.1326], ["Cu", "8h", 0, 0.2268, 0], ["Sc", "8c", 0, 0.25, 0.25], ["O", "4a", 0, 0, 0], ["O", "8f", 0.25, 0.25, 0.25], ["O", "8i", 0, 0, 0.2426], ["O", "16m", 0, 0.2269, 0.3881]], "relaxed_in": "r²SCAN+U (U = 3 eV on Cu)", "starting_structure": "a calculated one from the Materials Project"}, "ground_state": {"method": "r²SCAN+U", "program": "dft", "energy_above_hull_meV_per_atom": 6}, "notes_on_the_results": {"notes": ["By their coarse meshes of k-points, the list's energies can be several meV off.", "Spins are opposed in all of the Cu–Cu pairs at 3.79 Å and in half at 4.14 Å. The spins form (111) layers 2.5 to 3.0 Å apart, two up and two down. The pairs that O bridges at over 140° are Cu–O–Cu at 3.79 Å (180°), all opposed.", "This is the lowest state found from 11 collinear starts. The list's distances and energies, per Cu, are from rougher runs with fewer k-points, on the structure relaxed from parallel spins. With the two compared states relaxed and with the full k-points, this state lies 195 meV per Cu below parallel spins. The list leaves out further states, from −183 up.", "The electrons with a U may settle in several states, and this is the lowest that a search found in this cell."]}}